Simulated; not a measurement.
{"formula": "C4HN5", "space_group": "P2_1/c", "property": "orbital make-up of the electronic states", "method": {"name": "r²SCAN+rVV10, with Löwdin's projections of the states", "program": "our DFT code", "known_error": "In our tests on 61 crystals, our DFT code and VASP agreed within 0.05 eV on a centre and 1 point on a share nine times in ten, but another choice of orbitals often changes a share by 10 to 60% of itself, and typically moves a centre by 0.1 eV, or by 0.3 for an early metal's d and 0.7 for a metal's p."}, "notes": ["Our DFT code projects the states on free atoms' orbitals, made orthogonal by Löwdin's method, and our own script averages over energy, so counts and shares are approximate.", "A shell's centre is the mean energy of the middle 80% of its filled states, over all its element's atoms, and its marks are the means around their 10% and 90% points. Its count includes its share of the bonds, so a formally empty shell has one too.", "Energies are from the valence-band top, and states are counted down to −12 eV. A shell may have gaps between its marks, so its centre is a mean and needn't be a level. Weight in a distant band can pull a mark far out, and the centre too.", "The shares of the highest filled and the lowest empty state are means over any states that are degenerate with them. Those within 0.3 eV can differ, since a flatter band nearby can outweigh that state.", "The rest of the states lies in shells that aren't named, such as most elements' outer s, or in no orbital, as between the atoms.", "The remaining notes are on the crystal's structure and ground state.", "In a crystal of molecules, the gap in r²SCAN+rVV10 was typically 35 to 45% narrower than by G₀W₀ in our tests."], "caution": "Some of these results are doubtful; see the notes after them.", "values": {"filled_shells": {"C 2p": {"electrons_per_atom": 2.6, "centre_eV": -4.86, "lower_mark_eV": -11.0, "upper_mark_eV": -0.8}, "H 1s": {"electrons_per_atom": 0.5, "centre_eV": -8.07, "lower_mark_eV": -11.3, "upper_mark_eV": -5.5}, "N 2p": {"electrons_per_atom": 3.3, "centre_eV": -3.12, "lower_mark_eV": -8.3, "upper_mark_eV": -0.7}}, "shares_within_0.3_eV_of_the_valence_band_top_percent": {"N 2p": 54, "C 2p": 45, "the rest": 1}, "shares_within_0.3_eV_of_the_conduction_band_bottom_percent": {"N 2p": 52, "C 2p": 45, "the rest": 3}, "shares_of_the_highest_filled_state_percent": {"N 2p": 50, "C 2p": 48, "the rest": 1}, "shares_of_the_lowest_empty_state_percent": {"N 2p": 51, "C 2p": 46, "the rest": 3}}, "structure": {"cell": {"a": 5.981, "b": 10.77, "c": 7.503, "beta": 93.9}, "sites": [["C", "4e", 0.0213, 0.1514, 0.3195], ["C", "4e", 0.1801, 0.7074, 0.2491], ["C", "4e", 0.1972, 0.0955, 0.2319], ["C", "4e", 0.2278, 0.0811, 0.0484], ["H", "4e", 0.3504, 0.0689, 0.6281], ["N", "4e", 0.0732, 0.1439, 0.4957], ["N", "4e", 0.2519, 0.0704, 0.8978], ["N", "4e", 0.2672, 0.0869, 0.5071], ["N", "4e", 0.3456, 0.7475, 0.8045], ["N", "4e", 0.3506, 0.0552, 0.3568]], "relaxed_in": "r²SCAN+rVV10", "starting_structure": "a measured one from the Crystallography Open Database"}, "ground_state": {"method": "r²SCAN+rVV10", "program": "our DFT code", "energy_above_hull_meV_per_atom": 453, "magnetic_order": "none"}, "notes_on_the_results": {"notes": ["What a shell has below the lowest energy that is counted, as in the 2s bands of N, O and F, is left out, so its count can be short. That limit may run through a band here, so the marks and centres of C 2p and H 1s may depend on it.", "The remaining notes are on the crystal's structure and ground state.", "Its volume ends 5% smaller than in the measured structure from which it began. The calculation leaves out thermal and zero-point expansion."]}, "run_times": {"this_property": ["Our DFT code, r²SCAN+rVV10 single point with density of states (40 atoms, 60 k-points, 480-point k-mesh for the density of states): 84 s on 16 vCPUs (AMD EPYC)."]}}